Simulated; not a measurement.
{"material": "amorphous SiO₂/largely crystalline HfO₂ with an oxide layer of 50% Tb and 50% W", "family": "dipole layers between amorphous silica and largely crystalline hafnia", "design": {"dopant": "W", "codopant": "Tb", "share": 50}, "added_cations_1e14_per_cm2": {"Tb": 3.63, "W": 3.63}, "method": "Learned potentials made this structure. NEP89 quenched the two films, and PET-MAD relaxed them, and then, with every mass set to 25 u, melted the middle of the stack at 5000 K, held it at 3200 K for 4.5 ps, cooled it to 1400 K in 9 ps and then to 100 K, and relaxed it. r²SCAN in our DFT code at 500 eV (PAW, Γ point, dipole correction) then relaxed it for up to 12 steps, towards 0.12 eV/Å. Atoms tagged 0 stayed where the potentials put them, and those tagged 2 moved as one body. The undoped stacks' and crystalline oxides' values were calculated beforehand in our DFT code, with the same PAW files. A threshold shift is the vacuum step of a blank, which is the same stack with a layer of HfO₂, less this stack's. The learned potential is poor for open 4f shells, so it melted Y in place of Tb, and only the DFT relaxation tells the two apart. There Tb is trivalent, with its 4f electrons held in the core, so their levels are left out of the gap.", "check_against_measurements": "This method missed its check: for six elements, differences between mean shifts were 0.32 V off, where 0.25 was allowed and predicting no change gives 0.44. That supports a large change's direction, and not its size. The other quantities are unchecked. No measured shift was compared for Tb. No measured shift was compared for W.", "limits": "There is no silicon channel, gate metal or fixed charge, and the layer was put at the interface by hand. The potentials have no explicit long-range electrostatics. PET-MAD's energies favour large dipoles more than r²SCAN's do, so it probably exaggerates differences between layers. The slab's free faces can set its gap. The melt's height is fixed by an assumed volume for each oxide, which the added thickness mostly repeats.", "note": "This is one small glass. Its step scatters from glass to glass by 0.6 to 1.2 V, depending on the layer, so only the mean of many is a prediction. A state's shares are as our DFT code divides it among the atoms, and another division would give other shares.", "caution": "Some of these results are doubtful; see the notes after them.", "zero_of_the_shifts": "The blank only adds HfO₂ to HfO₂, which should shift nothing, yet its vacuum step lies 0.26 ± 0.05 V from that of the stack with no layer, for an unknown cause. So the zero of these shifts is unsure by about that much, and those from the blank were mostly more negative than the measured ones. This layer's mean shift is negative from the blank and positive from the stack with no layer, so the calculation doesn't show which way it moves a threshold.", "threshold_shift_of_all_cells_V": {"mean": -0.208, "standard_error": 0.063, "cells": 125, "mean_from_the_stack_with_no_layer": 0.048}, "r2SCAN": {"vacuum_step_hafnia_less_silica_eV": -0.951, "slab_gap_eV": 3.609, "highest_filled_state_shares": {"Si": 0.01, "O": 0.95, "Hf": 0.01, "Tb": 0.02, "W": 0.0}, "lowest_empty_state_shares": {"Si": 0.01, "O": 0.39, "Hf": 0.01, "Tb": 0.04, "W": 0.54}, "threshold_shift_V": -0.01, "largest_force_left_eV_per_angstrom": 0.331, "dopants": {"Tb": {"effective_coordination_number": 5.09, "oxygen_bond_angstrom": 2.266, "share_of_its_oxygens_on_Si": 0.26, "share_of_its_oxygens_on_Hf": 0.32}, "W": {"effective_coordination_number": 4.24, "oxygen_bond_angstrom": 1.808, "share_of_its_oxygens_on_Si": 0.11, "share_of_its_oxygens_on_Hf": 0.39}}, "Si_O_Si_bridges": 45, "oxygens_on_one_Si": 6, "O_O_bonds": 0}, "structure_from_the_learned_potentials": {"cell_angstrom": [10.5, 10.5, 30.0], "elements": "Si O Si O O Si Si O Si O O O O Si O Si O O O O Si O Si O O Si Si Si O O O O Si O O Si O O O Si O O O Si O Si O O O O O O O Si Si O O O O O O O Si Si Si O Si O O Si O O Hf Hf Hf Hf Hf O O O Hf Hf O Hf Hf O O O O O O Hf O O O O O O Hf Hf O Hf O O O O O O Hf O O O Hf O Hf O Hf Hf O O O O O Hf O Hf O O O O O Hf Hf O Hf Hf O O O O O O O O O Tb O O W Tb O W O O W Tb O O O O O O O O O O O Tb W O", "tags": "11110010100100000000010111100001010100101010001010110011000111111111001122212222211122112112121211111212111212122212112122121212122112212111212211111111111111111111111111", "positions_angstrom": [[7.036, 4.765, 9.162], [2.379, 1.086, 16.978], [1.177, 0.981, 13.237], [1.742, 10.218, 14.049], [0.617, 8.298, 5.856], [5.634, 7.336, 8.537], [5.282, 4.344, 11.461], [6.863, 6.361, 8.987], [9.69, 8.385, 11.585], [8.092, 10.269, 7.933], [0.619, 5.64, 5.992], [5.08, 7.814, 9.983], [3.835, 1.949, 5.366], [0.667, 4.243, 6.822], [4.625, 6.351, 7.711], [8.202, 0.136, 6.338], [4.425, 3.103, 7.608], [7.179, 9.641, 5.526], [0.771, 4.534, 8.421], [8.822, 2.155, 8.567], [4.677, 1.736, 8.446], [5.785, 4.037, 9.933], [8.435, 2.931, 7.2], [2.472, 9.905, 10.247], [8.45, 7.287, 11.322], [2.741, 5.688, 11.661], [2.525, 1.06, 10.569], [1.352, 7.004, 6.452], [7.817, 1.752, 6.215], [5.42, 7.312, 5.365], [9.778, 3.491, 6.5], [10.43, 9.093, 10.346], [3.579, 0.453, 6.009], [3.689, 4.383, 11.665], [2.006, 3.444, 6.39], [5.074, 7.334, 11.556], [9.753, 10.49, 5.858], [1.272, 7.04, 8.086], [3.545, 7.038, 11.992], [5.799, 8.831, 5.931], [5.764, 8.337, 12.567], [2.869, 7.014, 5.904], [0.598, 2.01, 14.383], [7.788, 0.97, 8.981], [6.238, 1.427, 8.77], [0.658, 9.84, 6.354], [8.239, 4.647, 10.257], [2.009, 0.063, 5.799], [10.322, 6.229, 10.162], [0.725, 9.852, 7.963], [8.163, 0.688, 10.545], [8.728, 9.464, 12.38], [3.978, 0.544, 7.587], [3.627, 3.347, 6.212], [0.199, 6.062, 13.304], [1.071, 1.223, 9.757], [5.976, 8.555, 7.524], [4.214, 4.76, 5.613], [7.401, 4.099, 7.723], [1.533, 5.426, 12.668], [0.048, 7.632, 12.753], [3.826, 1.754, 9.869], [9.058, 5.762, 11.047], [1.058, 5.905, 9.194], [8.826, 0.616, 12.047], [5.858, 5.852, 11.768], [0.986, 10.08, 9.534], [0.052, 5.911, 14.877], [4.566, 9.791, 5.448], [4.319, 6.324, 6.108], [10.437, 0.754, 12.169], [2.344, 5.807, 10.105], [6.842, 4.518, 23.104], [9.43, 2.764, 24.202], [4.179, 9.767, 24.195], [2.644, 4.549, 19.229], [9.432, 9.764, 24.199], [8.283, 1.018, 24.627], [5.433, 6.265, 22.619], [2.711, 6.266, 22.814], [1.596, 4.517, 23.106], [5.255, 6.267, 20.454], [7.982, 6.329, 14.984], [10.465, 2.794, 20.387], [9.429, 6.263, 24.201], [5.473, 4.52, 24.578], [1.292, 9.732, 18.993], [1.347, 4.454, 20.946], [0.223, 8.019, 24.568], [6.594, 8.135, 20.913], [4.066, 4.587, 20.716], [1.596, 8.018, 23.098], [3.779, 9.833, 18.925], [8.281, 4.517, 24.63], [4.089, 8.016, 20.687], [0.222, 4.513, 24.576], [9.013, 2.692, 18.911], [1.329, 1.095, 20.822], [2.629, 8.087, 19.241], [2.59, 1.03, 19.119], [4.026, 1.027, 20.738], [6.845, 8.012, 23.1], [1.408, 6.311, 19.07], [2.708, 2.769, 22.818], [6.582, 0.963, 20.959], [6.442, 2.578, 15.219], [9.354, 7.808, 20.447], [0.184, 2.759, 22.62], [5.114, 2.769, 20.513], [7.963, 6.263, 22.808], [9.34, 1.06, 20.785], [5.43, 2.775, 22.619], [6.846, 1.017, 23.1], [2.708, 9.768, 22.807], [10.46, 9.777, 20.462], [5.472, 1.019, 24.567], [7.887, 1.046, 19.342], [5.132, 9.827, 20.482], [8.282, 8.01, 24.627], [6.49, 9.854, 18.86], [7.958, 2.769, 22.813], [3.032, 8.021, 24.625], [3.729, 2.787, 18.972], [4.179, 2.769, 24.204], [1.351, 8.064, 20.982], [1.593, 1.017, 23.1], [9.543, 6.418, 17.53], [3.032, 1.016, 24.626], [2.638, 4.766, 17.063], [0.181, 9.768, 22.614], [5.473, 8.018, 24.571], [7.694, 4.315, 19.118], [7.771, 8.112, 19.249], [3.032, 4.52, 24.635], [4.181, 6.268, 24.204], [0.115, 6.254, 20.552], [5.432, 9.763, 22.612], [2.824, 8.054, 17.072], [9.337, 4.712, 20.304], [9.849, 3.698, 16.002], [0.188, 6.262, 22.621], [7.45, 8.19, 17.174], [0.222, 1.012, 24.574], [7.955, 9.764, 22.818], [8.99, 9.808, 19.038], [3.01, 9.963, 15.734], [9.478, 5.249, 12.52], [7.536, 9.745, 14.997], [9.036, 5.448, 16.173], [1.591, 2.977, 16.182], [5.161, 9.872, 16.399], [3.454, 6.377, 16.456], [3.632, 3.202, 14.872], [6.483, 2.681, 19.03], [5.038, 2.422, 14.153], [7.474, 7.993, 13.653], [2.911, 6.546, 14.833], [5.164, 6.338, 16.277], [6.572, 4.461, 20.932], [1.227, 2.911, 18.775], [7.82, 0.868, 17.078], [2.368, 1.477, 12.141], [7.704, 4.566, 17.07], [4.584, 0.74, 14.159], [8.135, 1.477, 13.179], [3.917, 6.287, 18.829], [5.678, 3.176, 12.535], [8.636, 2.001, 15.185], [6.886, 9.808, 16.68], [6.861, 6.26, 19.138]]}, "structure_after_r2SCAN": {"cell_angstrom": [10.5, 10.5, 30.0], "elements": "Si O Si O O Si Si O Si O O O O Si O Si O O O O Si O Si O O Si Si Si O O O O Si O O Si O O O Si O O O Si O Si O O O O O O O Si Si O O O O O O O Si Si Si O Si O O Si O O Hf Hf Hf Hf Hf O O O Hf Hf O Hf Hf O O O O O O Hf O O O O O O Hf Hf O Hf O O O O O O Hf O O O Hf O Hf O Hf Hf O O O O O Hf O Hf O O O O O Hf Hf O Hf Hf O O O O O O O O O Tb O O W Tb O W O O W Tb O O O O O O O O O O O Tb W O", "tags": "11110010100100000000010111100001010100101010001010110011000111111111001122212222211122112112121211111212111212122212112122121212122112212111212211111111111111111111111111", "positions_angstrom": [[7.081, 4.784, 9.161], [2.828, 1.369, 16.576], [1.152, 1.16, 13.113], [1.774, 10.398, 13.872], [0.617, 8.298, 5.856], [5.634, 7.336, 8.537], [5.372, 4.489, 11.393], [6.863, 6.361, 8.987], [9.594, 8.554, 11.52], [8.092, 10.269, 7.933], [0.619, 5.64, 5.992], [5.078, 7.908, 9.925], [3.835, 1.949, 5.366], [0.667, 4.243, 6.822], [4.625, 6.351, 7.711], [8.202, 0.136, 6.338], [4.425, 3.103, 7.608], [7.179, 9.641, 5.526], [0.771, 4.534, 8.421], [8.822, 2.155, 8.567], [4.677, 1.736, 8.446], [5.783, 4.111, 9.87], [8.435, 2.931, 7.2], [2.356, 9.994, 10.301], [8.44, 7.381, 11.286], [2.807, 5.716, 11.615], [2.477, 1.159, 10.504], [1.352, 7.004, 6.452], [7.817, 1.752, 6.215], [5.42, 7.312, 5.365], [9.778, 3.491, 6.5], [10.242, 9.288, 10.24], [3.579, 0.453, 6.009], [3.798, 4.445, 11.69], [2.006, 3.444, 6.39], [5.065, 7.462, 11.494], [9.753, 10.49, 5.858], [1.272, 7.04, 8.086], [3.535, 7.118, 11.862], [5.799, 8.831, 5.931], [5.678, 8.513, 12.49], [2.869, 7.014, 5.904], [0.642, 2.22, 14.254], [7.788, 0.97, 8.981], [6.238, 1.427, 8.77], [0.658, 9.84, 6.354], [8.24, 4.714, 10.316], [2.009, 0.063, 5.799], [10.301, 6.278, 10.086], [0.725, 9.852, 7.963], [8.103, 0.734, 10.556], [8.679, 9.573, 12.413], [3.978, 0.544, 7.587], [3.627, 3.347, 6.212], [0.358, 6.372, 13.133], [1.063, 1.335, 9.634], [5.976, 8.555, 7.524], [4.214, 4.76, 5.613], [7.401, 4.099, 7.723], [1.63, 5.506, 12.671], [0.241, 7.836, 12.423], [3.827, 1.78, 9.85], [9.076, 5.876, 11.044], [1.056, 5.903, 9.184], [8.788, 0.724, 12.058], [5.887, 6.007, 11.707], [0.909, 10.183, 9.518], [0.328, 6.605, 14.723], [4.566, 9.791, 5.448], [4.319, 6.324, 6.108], [10.409, 0.856, 12.09], [2.343, 5.722, 10.083], [7.448, 4.843, 22.581], [10.035, 3.09, 23.679], [4.785, 10.092, 23.672], [3.239, 4.878, 18.717], [10.038, 10.09, 23.677], [8.888, 1.343, 24.105], [6.039, 6.591, 22.096], [3.317, 6.592, 22.292], [2.201, 4.843, 22.583], [5.841, 6.603, 19.946], [8.292, 6.387, 14.697], [11.062, 3.118, 19.884], [10.034, 6.589, 23.679], [6.079, 4.846, 24.056], [1.842, 10.023, 18.5], [1.945, 4.788, 20.427], [0.829, 8.345, 24.045], [7.205, 8.414, 20.353], [4.662, 4.927, 20.178], [2.202, 8.343, 22.576], [4.32, 10.108, 18.518], [8.887, 4.843, 24.107], [4.664, 8.301, 20.233], [0.828, 4.838, 24.053], [9.605, 3.005, 18.421], [1.928, 1.447, 20.299], [3.192, 8.389, 18.797], [3.183, 1.318, 18.648], [4.636, 1.342, 20.245], [7.45, 8.338, 22.577], [1.953, 6.614, 18.525], [3.314, 3.095, 22.296], [7.179, 1.282, 20.461], [6.543, 2.702, 15.139], [9.921, 8.125, 19.918], [0.79, 3.085, 22.097], [5.692, 3.082, 20.007], [8.569, 6.589, 22.285], [9.945, 1.356, 20.272], [6.036, 3.101, 22.096], [7.452, 1.343, 22.578], [3.314, 10.094, 22.284], [10.999, 10.056, 19.939], [6.078, 1.344, 24.044], [8.482, 1.359, 18.862], [5.726, 10.12, 20.01], [8.888, 8.336, 24.105], [7.052, 10.179, 18.406], [8.564, 3.094, 22.291], [3.638, 8.346, 24.102], [4.288, 3.092, 18.483], [4.785, 3.094, 23.682], [1.921, 8.354, 20.47], [2.199, 1.342, 22.578], [9.678, 6.784, 17.447], [3.638, 1.341, 24.103], [3.332, 5.067, 16.57], [0.787, 10.094, 22.092], [6.079, 8.343, 24.048], [8.273, 4.637, 18.666], [8.366, 8.363, 18.63], [3.638, 4.846, 24.113], [4.787, 6.593, 23.681], [0.672, 6.562, 20.03], [6.037, 10.088, 22.089], [3.297, 8.353, 16.63], [9.914, 5.0, 19.857], [10.494, 4.294, 15.65], [0.794, 6.588, 22.098], [7.791, 8.604, 16.569], [0.828, 1.338, 24.051], [8.561, 10.09, 22.295], [9.541, 10.1, 18.504], [3.338, 10.234, 15.291], [9.62, 5.443, 12.514], [7.415, 10.165, 14.556], [9.483, 5.857, 15.912], [2.031, 3.279, 15.852], [5.429, 10.491, 16.269], [3.985, 6.748, 15.987], [3.878, 3.352, 14.459], [7.074, 3.001, 18.554], [5.31, 2.505, 13.904], [7.184, 8.107, 13.879], [3.128, 6.823, 14.515], [5.636, 7.052, 15.403], [7.168, 4.793, 20.434], [1.783, 3.319, 18.241], [8.347, 1.231, 16.633], [2.306, 1.696, 12.024], [8.254, 4.608, 16.561], [4.8, 0.829, 13.796], [8.224, 1.767, 13.113], [4.496, 6.658, 18.26], [5.988, 3.354, 12.381], [8.908, 2.69, 14.999], [7.171, 10.306, 16.31], [7.342, 6.533, 18.568]]}, "notes_on_the_results": {"known_limit": "Where our DFT code holds a lanthanide's 4f shell in the core, it uses pslibrary's PAW files with an added f projector. That projector was set by agreement with VASP, so a repeat in VASP isn't wholly independent. "}, "run_times": ["melt and quench of 2 cells with the learned potential PET-MAD, 64 runs (170 atoms): 2,822 to 5,839 s each on 4 vCPUs (AMD EPYC, Intel Xeon).", "r²SCAN relaxation in our DFT code, 128 runs (170 atoms): 163 to 1,241 s each on 16 vCPUs (AMD EPYC, Intel Xeon).", "HSE06 single point in our DFT code, 3 runs (170 atoms): 606 to 1,069 s each on 16 vCPUs (AMD EPYC, Intel Xeon)."]}